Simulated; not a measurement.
{"formula": "KYP2O6", "space_group": "C2/c", "property": "spin–orbit splittings at the band edges", "method": {"name": "r²SCAN with spin–orbit coupling", "program": "dft", "known_error": "In our tests on 11 semiconductors with no atom heavier than tellurium, r²SCAN's split-off energies were typically 5% under the measured ones (in Carrier and Wei, arXiv:cond-mat/0403409), while its gaps are usually too narrow, and its spin splittings have had only one test against measurement (Sakano et al., arXiv:1205.3005)."}, "notes": ["The bands, and so the gap, were made self-consistent with spin–orbit coupling, with no atom moved.", "The crystal has an inversion, which with time reversal keeps every level twofold, so no band's spins are split.", "Coordinates of k are in the reciprocal axes of the conventional cell.", "The remaining notes are on the crystal's structure and ground state.", "The gap in r²SCAN is typically 20 to 30% too narrow, by our tests."], "values": {"r²SCAN_gap_without_the_coupling_eV": 5.17, "r²SCAN_gap_with_the_coupling_eV": 5.17, "valence_top_at": "near k = (0.44, 0, −0.39)", "conduction_bottom_at": "Γ", "valence_spin_splitting_meV": 0, "valence_spin_splitting_coefficient_α_eV_Å": 0, "conduction_spin_splitting_meV": 0, "conduction_spin_splitting_coefficient_α_eV_Å": 0}, "structure": {"cell": {"a": 7.451, "b": 11.131, "c": 8.254, "beta": 93.99}, "sites": [["K", "4e", 0, 0.1024, 0.25], ["Y", "4e", 0, 0.6674, 0.25], ["P", "8f", 0.1267, 0.3766, 0.1872], ["O", "8f", 0.0801, 0.3356, 0.0137], ["O", "8f", 0.1849, 0.5085, 0.2014], ["O", "8f", 0.2345, 0.2074, 0.7264]], "relaxed_in": "r²SCAN", "starting_structure": "a calculated one from the Alexandria database"}, "ground_state": {"method": "r²SCAN", "program": "dft", "energy_above_hull_meV_per_atom": 103, "magnetic_order": "none"}, "notes_on_the_results": {"notes": ["Without the coupling, neither edge is a threefold level that lies clear of the other bands, so no split-off energy is given."]}, "run_times": {"this_property": ["r²SCAN+SOC single point with band energies (20 atoms, 30 k-points, with a search for the band edges over many further k-points): 28 s on 16 vCPUs (Intel Xeon)."]}}